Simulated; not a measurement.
{"formula": "Cr3Rh", "space_group": "Pm-3n", "property": "Bader charges", "method": {"name": "r²SCAN, with Bader's analysis of the density", "program": "our DFT code", "known_error": "In our tests on over 100 crystals, our DFT code's and VASP's mean charges of an element differed by 0.01 e in the median, and by about 0.3 e at most, in perchlorates, where our DFT code's match a calculation with all the electrons."}, "notes": ["A Bader charge is not an oxidation state: in a salt it's usually smaller, and in an alloy it also counts how the atoms share the space.", "Our own script averages the atoms' charges, and gives any maximum of the density on a bond between two like atoms of a non-metal or metalloid to those atoms.", "Electrons between the atoms, as in an electride, count as an atom's unless the density has a maximum there.", "The remaining notes are on the crystal's structure and ground state.", "r²SCAN puts the magnetic metals Cr, Fe and Co too low in energy beside many of their compounds, so one that has been made can seem unstable, most of all where that element is among its competing phases.", "r²SCAN can give a metal moments that are too large, or that the real one lacks, and can choose the wrong order."], "caution": "The crystal's structure or ground state is in some doubt; see the notes after the results.", "values": {"mean_charges_e": {"Cr": 0.5, "Rh": -1.49}, "mean_basin_volumes_Å3": {"Cr": 11.5, "Rh": 18.9}}, "structure": {"cell": {"a": 4.747}, "sites": [["Cr", "6c", 0.25, 0, 0.5], ["Rh", "2a", 0, 0, 0]], "relaxed_in": "r²SCAN", "starting_structure": "a calculated one from the Materials Project"}, "ground_state": {"method": "r²SCAN", "program": "our DFT code", "energy_above_hull_meV_per_atom": 142, "magnetic_order": "antiferromagnetic"}, "notes_on_the_results": {"notes": ["The remaining notes are on the crystal's structure and ground state.", "In its magnetic order, a distortion strains the crystal by up to 1.1%, which is averaged out in the structure that is given."]}, "run_times": {"this_property": ["Our DFT code, r²SCAN single point with Bader charges (8 atoms, 864 k-points, spin-polarised): 3.2 min on 4 vCPUs (AMD EPYC)."]}}